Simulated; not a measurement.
{"formula": "Y3ZnTe2", "space_group": "Immm", "property": "relaxed structure and formation energy", "method": {"name": "r²SCAN+rVV10", "program": "dft"}, "notes": ["A learned potential took the relaxation's first steps, and DFT finished it. No distortion of lower symmetry was looked for, except any that an order of spins or orbitals brings, so the crystal may be unstable against one.", "The values with spin–orbit coupling rest on a further run, with no atom moved. All the others leave it out.", "The hull is built from a list of measured and predicted phases of these elements, in the same method. Most of those were relaxed by a learned potential and then loosely by DFT, which in a few left the potential's cell as it was.", "In our tests the cohesive energies of 22 transition metals missed by 0.4 eV per atom on average, and a compound carries its elements' errors in proportion.", "The states at the Fermi level are averaged over about 0.1 eV.", "A label such as Y1 counts that element's sites, in the structure's order.", "The formation energy is relative to hcp Y (ferromagnetic in r²SCAN+rVV10, unlike the real metal; the moments lower that metal by about 40 meV per Y atom), hcp Zn and trigonal Te.", "Our list of phases has no other structure of this formula, so none was compared."], "structure": {"cell": {"a": 4.146, "b": 6.071, "c": 13.224}, "sites": [["Y", "2a", 0, 0, 0], ["Y", "4i", 0, 0, 0.347], ["Zn", "2d", 0.5, 0, 0.5], ["Te", "4j", 0.5, 0, 0.173]], "relaxed_in": "r²SCAN+rVV10", "before_relaxation": {"source": "a calculated one from the Alexandria database", "space_group": "Immm", "cell": {"a": 4.16, "b": 6.105, "c": 13.325}, "sites": [["Y", "2a", 0, 0, 0], ["Y", "4i", 0, 0, 0.3447], ["Zn", "2d", 0.5, 0, 0.5], ["Te", "4j", 0.5, 0, 0.1721]]}}, "values": {"formation_energy_eV_per_atom": -1.153, "energy_above_hull_meV_per_atom": 52, "cohesive_energy_eV_per_atom": 4.44, "band_gap_eV": 0.0, "states_at_fermi_level_per_eV_per_atom": 0.49, "unenhanced_sommerfeld_coefficient_mJ_per_K2_per_mol_of_atoms": 1.15, "density_g_per_cm3": 5.86, "volume_Å3_per_atom": 27.74, "magnetic_order": "none", "formation_energy_with_spin_orbit_eV_per_atom": -1.148, "band_gap_with_spin_orbit_eV": 0.0, "states_at_fermi_level_with_spin_orbit_per_eV_per_atom": 0.49, "dimensions_of_bonding": 3, "is_polar": false, "nearest_neighbours_Å": {"Y–Zn": 2.9, "Y–Te": 3.05}, "neighbours": {"Y1": "2 Zn at 3.04 Å and 4 Te at 3.09 Å", "Y2": "2 Zn at 2.90 Å and 4 Te (2 at 3.05 and 2 at 3.10 Å)", "Zn": "6 Y (4 at 2.90 and 2 at 3.04 Å) [octahedron]", "Te": "6 Y (2 at 3.05, 2 at 3.09 and 2 at 3.10 Å) [TeY₆ octahedron, angles 84 to 96°]"}, "lowest_mixture_of_other_formulas": [{"formula": "Y6ZnTe5", "space_group": "C2/m", "share_of_atoms": 0.8, "formation_energy_eV_per_atom": -1.411, "structure_is_from": "Alexandria"}, {"formula": "YZn", "space_group": "Pm-3m", "share_of_atoms": 0.2, "formation_energy_eV_per_atom": -0.383, "structure_is_from": "the Materials Project"}], "energy_above_that_mixture_meV_per_atom": 52}, "notes_on_the_results": {"notes": ["Through its 4 Te, Y1 shares edges with 4 Y, and corners with 12 Y (Y–Te–Y 86 to 180°). Through its 4 Te, Y2 shares edges with 5 Y, and corners with 10 Y (Y–Te–Y 84 to 180°). That count leaves out Zn.", "No lower state came from starting with parallel spins."], "on_the_method": {"known_error": "On compounds with a large volume per atom in our tests, it missed measured formation enthalpies by 0.06 eV per atom and volumes by 1.7% on average. Its competing phases and elements may have used any of our builds. Put on one zero, their energies agreed within 0.13 meV per atom in nine of ten, but about one magnetic run in fifty ended in another state."}}, "run_times": {"relaxation_and_ground_state": ["The learned potential PET-MAD, first guess at the structure, which DFT may not use (6 atoms): 12 s on 4 vCPUs (AMD EPYC).", "r²SCAN+rVV10 single point, 5 runs (6 atoms): from 8 s (192 k-points, light settings) to 15 s (192 k-points, spin-polarised, light settings) on 4 vCPUs (AMD EPYC), summing to 66 s.", "r²SCAN+rVV10 relaxation (6 atoms, 240 k-points, 5 steps): 8 s on 16 vCPUs (AMD EPYC).", "r²SCAN+rVV10 single point with band energies (6 atoms, 320 k-points, bands at 233 k-points): 9 s on 16 vCPUs (AMD EPYC).", "r²SCAN+rVV10 single point with density of states (6 atoms, 135 k-points, 1,080-point k-mesh for the density of states): 8 s on 16 vCPUs (AMD EPYC).", "r²SCAN+rVV10+SOC single point with density of states (6 atoms, 135 k-points, 1,080-point k-mesh for the density of states): 19 s on 16 vCPUs (AMD EPYC).", "Together these used 17 vCPU-minutes."]}}